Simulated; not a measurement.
{"formula": "DyIBr2", "space_group": "C2/m", "property": "relaxed structure and formation energy", "method": {"name": "r²SCAN+rVV10", "program": "our DFT code", "known_error": "On layered crystals in our tests, it missed measured formation enthalpies by 0.08 eV per atom and volumes by 1.9% on average. Its competing phases and elements may have used any of our builds. Put on one zero, their energies agreed within 0.13 meV per atom in nine of ten, but about one magnetic run in fifty ended in another state."}, "notes": ["A learned potential took the relaxation's first steps, and DFT finished it. No distortion of lower symmetry was looked for, except any that an order of spins or orbitals brings, so the crystal may be unstable against one.", "The values with spin–orbit coupling rest on a further run, with no atom moved. All the others leave it out. In our tests on six compounds, our DFT code and VASP differed by 0.01 eV per atom on average in the coupling's effect on the formation energy.", "The hull is built from a list of measured and predicted phases of these elements, in the same method. Most of those were relaxed by a learned potential and then loosely by DFT, which in a few left the potential's cell as it was.", "Our list of phases has no other structure of this formula, so none was compared.", "Dy is calculated as trivalent, with its 4f electrons held in the core, so their moment and levels are left out. Its PAW file is pslibrary's, regenerated with an added f projector that was set by agreement with VASP.", "Holding 4f in the core leaves false steps in formation energy from one lanthanide to the next. The energy above the hull mostly cancels these steps. A frozen 4f shell overstates the lanthanides' contraction. In our r²SCAN tests against measured cells, insulators' volumes were typically 2% too large with Pr or Nd and 1 to 2% too small with Dy to Tm, against 0.5% too large with Y, La or Lu.", "The gap in r²SCAN+rVV10 is usually too narrow, but the 4f levels that are left out, above all Pr's and Tb's, can really lie inside a wide gap, and make the real one narrower still.", "With spin–orbit coupling a gap in r²SCAN+rVV10 is usually too narrow, so it needn't be nearer the real one than the gap without.", "Its values with spin–orbit coupling are our DFT code's without it, plus the changes that VASP finds in r²SCAN, since our DFT code can't add it with our PAW files that hold 4f electrons in the core."], "values": {"formation_energy_eV_per_atom": -1.957, "energy_above_hull_meV_per_atom": 4, "band_gap_eV": 3.56, "gap_is_direct": false, "least_direct_gap_eV": 3.78, "density_g_per_cm3": 5.02, "volume_Å3_per_atom": 37.16, "magnetic_order_without_4f_moments": "none", "formation_energy_with_spin_orbit_eV_per_atom": -1.943, "band_gap_with_spin_orbit_eV": 3.32, "least_direct_gap_with_spin_orbit_eV": 3.65, "dimensions_of_bonding": 2, "is_polar": false, "nearest_neighbours_Å": {"Dy–Br": 2.79, "Dy–I": 3.01}, "neighbours": {"Dy": "4 Br at 2.79 Å and 2 I at 3.01 Å [DyBr₄I₂ octahedron, angles 86 to 94°]", "I": "2 Dy at 3.01 Å (92° apart)", "Br": "2 Dy at 2.79 Å (94° apart)"}, "lowest_mixture_of_other_formulas": [{"formula": "DyBr3", "space_group": "Cmcm", "share_of_atoms": 0.667, "formation_energy_eV_per_atom": -2.133, "structure_is_by_analogy": true}, {"formula": "DyI3", "space_group": "R-3", "share_of_atoms": 0.333, "formation_energy_eV_per_atom": -1.617, "structure_is_by_analogy": true}], "energy_above_that_mixture_meV_per_atom": 4}, "structure": {"cell": {"a": 7.051, "b": 12.823, "c": 6.865, "beta": 106.65}, "sites": [["Dy", "4g", 0, 0.1687, 0], ["I", "4i", 0.2358, 0, 0.2688], ["Br", "8j", 0.2566, 0.1807, 0.7582]], "relaxed_in": "r²SCAN+rVV10", "before_relaxation": {"source": "a calculated one, made by putting other elements into a structure from the Materials Project or the Crystallography Open Database and relaxing it with the learned potential PET-OMat", "space_group": "C2/m", "cell": {"a": 7.231, "b": 13.235, "c": 7.643, "beta": 107.73}, "sites": [["Dy", "4g", 0, 0.1689, 0], ["I", "4i", 0.2236, 0, 0.2457], ["Br", "8j", 0.247, 0.1874, 0.7794]]}}, "notes_on_the_results": {"notes": ["Through its 2 I and 4 Br, Dy shares edges with 3 Dy.", "The strongest bonds, judged by their lengths, form layers, and the shortest contact between those is Br–Br at 3.94 Å.", "The formation energy is relative to hcp Dy (taken without spin, though weak 5d moments would lower that metal by about 20 meV per atom in r²SCAN with 4f frozen), solid I₂ and solid Br₂.", "No moments survive from a start with parallel spins.", "The band gap is indirect, from Γ to the zone-boundary point k = (0, 1, 0). The least direct gap lies at a point near k = (0.06, 1, 0.03). Here k is in the reciprocal axes of the conventional cell.", "In VASP's r²SCAN, the gap with spin–orbit coupling is 3.37 eV, against 3.61 eV without it. Its band edges weren't searched for again with spin–orbit coupling, so its gap with that may be too wide."]}, "run_times": {"relaxation_and_ground_state": ["The learned potential PET-OMat, first guess at the structure, which DFT may not use (8 atoms): 7 s on 4 vCPUs (Intel Xeon).", "Our DFT code, r²SCAN+rVV10 single point (8 atoms, 30 k-points, spin-polarised): 26 s on 4 vCPUs (Intel Xeon).", "Our DFT code, r²SCAN+rVV10 relaxation, 2 runs (8 atoms): 13 s (30 k-points, 9 steps) and 15 s (135 k-points, 2 steps) on 16 vCPUs (Intel Xeon).", "Our DFT code, r²SCAN+rVV10 relaxation (8 atoms, 36 k-points, 2 steps): 17 s on 4 vCPUs (Intel Xeon).", "Our DFT code, r²SCAN+rVV10 single point with band energies (8 atoms, 36 k-points, bands at 65 k-points): 10 s on 16 vCPUs (Intel Xeon).", "Our DFT code, r²SCAN+rVV10 single point with band energies, 2 runs (8 atoms, 36 k-points): 11 s (bands at 15 k-points) and 14 s (bands at 10 k-points) on 4 vCPUs (Intel Xeon)."]}}